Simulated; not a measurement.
{"formula": "AgCrO2F2", "space_group": "P2_1/m", "property": "magnetocrystalline anisotropy and orbital moments", "method": {"name": "r²SCAN with spin–orbit coupling, by second variation with a local stand-in for r²SCAN's exchange–correlation kernel in the spins' response", "program": "dft", "known_error": "Our tests hardly cover such a crystal, and so don't give its error."}, "notes": ["These values belong to the calculated collinear order, which may well not be the real one, and another order would have others.", "In the calculated order, spins are opposed in half of the Cr–Cr pairs at 3.14 Å and in all at 3.58 Å. The real crystal's pattern can be another.", "Orbital moments are means over a site's atoms, within atomic spheres, in second variation, and positive where parallel to the atom's spin.", "With 4d and 5d ions we have set three insulators against measurements, whose sizes are uncertain by a factor of two or three. For SrRu₂O₆ and NaOsO₃ r²SCAN gave the measured easy axis, but a smaller size, by up to about five times, or fifteen with canting left out. For (NH₄)₂ReF₆, with rubidium standing in for its ammonium, it gave about twice the size that a powder's susceptibility suggests, and the other sign.", "The finest k-mesh has 384 points, with 165 empty bands and a smearing of 0.05 eV.", "The anisotropy is for 0 K, and includes the dipolar energy. We haven't tested the orbital moments against measurements.", "An element's sites are numbered as they come in the structure.", "The remaining notes are on the crystal's structure and ground state.", "r²SCAN+U can choose the wrong magnetic order, or give one to a crystal that really has none."], "caution": "Some of these results are doubtful; see the notes after them.", "values": {"anisotropy_constant_MJ_per_m3": 0.2, "anisotropy_energy_meV_per_magnetic_atom": 0.093, "easy_axis": "[0.56 0.01 1]", "hard_axis": "[0 1 0]", "direction_is_clear_of_the_known_error": null, "orbital_moments_μB": {"spins along [0.56 0.01 1]": {"Ag": 0.009, "Cr": -0.028}, "spins along [1 −0.01 −0.15]": {"Ag": 0.029, "Cr": -0.012}}}, "structure": {"cell": {"a": 6.669, "b": 3.581, "c": 6.906, "beta": 115.11}, "sites": [["Ag", "2e", 0.1673, 0.25, 0.2524], ["Cr", "2e", 0.3581, 0.25, 0.8021], ["O", "2e", 0.1726, 0.25, 0.5607], ["O", "2e", 0.5861, 0.25, 0.1242], ["F", "2e", 0.1251, 0.25, 0.9021], ["F", "2e", 0.5939, 0.25, 0.7197]], "relaxed_in": "r²SCAN+U (U = 1 eV on Cr)", "starting_structure": "a calculated one from the Open Quantum Materials Database"}, "ground_state": {"method": "r²SCAN+U", "program": "dft", "energy_above_hull_meV_per_atom": 95, "magnetic_order": "antiferromagnetic"}, "notes_on_the_results": {"notes": ["These values may be far off, even in sign, since it is an insulator whose Ag has 5 of one spin's d orbitals, and 5 of the other's, over 80% full.", "Spin–orbit coupling is added to the collinear state by second variation. In r²SCAN the spin moments within atomic spheres are Ag ±0.12, Cr ±0.97, O1 ±0.22 μB. This calculation leaves out the U, so its moments and gap differ from the ground state's. Without spin–orbit coupling, and on a rough k-mesh, the gap is about 0.8 eV.", "The easiest direction comes out as [0.56 0.01 1]. Spins along [1 −0.01 −0.15] cost 0.093 meV per magnetic atom more, and along [0 1 0], the hardest, 0.106. The barrier between the first two is K = 0.199 MJ/m³. In our tests on insulators semilocal functionals have missed by as much as this K, so which direction is easiest is in some doubt. The order has less symmetry than the crystal, and these directions are for one of its domains.", "In meV per magnetic atom, the energy along [1 −0.01 −0.15] less that along [0.56 0.01 1] is made of +0.103 from spin–orbit coupling in second variation and −0.010 from the dipolar fields of every atom's moment, an anion's too (without a sample's shape). Half the change in each element's spin–orbit energy is Ag +0.099, Cr +0.004, O −0.001, F +0.003. That splits what two elements cause together equally between them, and would add up to the first part if second order were exact.", "The DFT code's own check of how the spins respond is poor here, so second variation may be far off a self-consistent result.", "The remaining notes are on the crystal's structure and ground state.", "In its magnetic order, a distortion shifts atoms by up to 0.01 Å, which is averaged out in the structure that is given.", "In our tests on oxides of tetravalent or pentavalent Cr, so narrow a gap in r²SCAN with a U was typically a quarter of HSE06's. So it may be several times too narrow, though the only one that we could set against measurement was too wide."]}, "run_times": {"this_property": ["r²SCAN single point with force-theorem magnetic anisotropy, 2 runs (24 atoms, 48 k-points, spin-polarised): 61 s and 15 min (384-point k-mesh for the non-self-consistent bands) on 16 vCPUs (AMD EPYC).", "pymatgen, Ewald sums of magnetic dipoles: 1 s on 4 vCPUs (AMD EPYC).", "Together these used 4.3 vCPU-hours."]}}